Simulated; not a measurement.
{"formula": "RbCaCuH4", "space_group": "P2_1/m", "property": "relaxed structure and formation energy", "method": {"name": "r²SCAN", "program": "dft", "known_error": "On compounds other than oxides and halides in our tests, it missed measured formation enthalpies by 0.06 eV per atom and volumes by 1.6% on average. Its competing phases and elements may have used any of our builds. Put on one zero, their energies agreed within 0.13 meV per atom in nine of ten, but about one magnetic run in fifty ended in another state."}, "notes": ["A learned potential took the relaxation's first steps, and DFT finished it. No distortion of lower symmetry was looked for, except any that an order of spins or orbitals brings, so the crystal may be unstable against one.", "The hull is built from a list of measured and predicted phases of these elements, in the same method. Most of those were relaxed by a learned potential and then loosely by DFT, which in a few left the potential's cell as it was.", "In our tests the cohesive energies of 22 transition metals missed by 0.4 eV per atom on average, and a compound carries its elements' errors in proportion.", "The formation energy leaves out zero-point energy, which matters with so much hydrogen.", "A label such as H1 counts that element's sites, in the structure's order.", "The formation energy is relative to bcc Rb, fcc Ca, fcc Cu and H₂ molecules.", "Our list of phases has no other structure of this formula, so none was compared.", "The gap in r²SCAN is typically 20 to 30% too narrow, by our tests."], "values": {"formation_energy_eV_per_atom": -0.422, "energy_above_hull_meV_per_atom": 0, "cohesive_energy_eV_per_atom": 2.72, "band_gap_eV": 2.87, "gap_is_direct": false, "least_direct_gap_eV": 2.92, "density_g_per_cm3": 3.0, "volume_Å3_per_atom": 15.27, "magnetic_order": "none", "dimensions_of_bonding": 3, "is_polar": false, "nearest_neighbours_Å": {"Cu–H": 1.61, "Ca–H": 2.38, "Rb–H": 2.82}, "neighbours": {"Rb": "8 H at 2.82 to 3.22 Å", "Ca": "9 H at 2.38 to 2.85 Å and 1 Cu at 2.83 Å", "Cu": "4 H (1 at 1.61 and 3 at 1.62 Å) [CuH₄ tetrahedron, angles 103 to 116°]", "H1": "1 Cu at 1.62 Å, 4 Ca (1 at 2.43, 2 at 2.74 and 1 at 2.85 Å) and 1 Rb at 2.82 Å", "H2": "1 Cu at 1.61 Å, 1 Ca at 2.39 Å and 3 Rb (2 at 2.90 and 1 at 3.22 Å)", "H3": "1 Cu at 1.62 Å, 2 Ca at 2.38 and 2.51 Å and 2 Rb at 3.03 and 3.19 Å"}, "shortest_distances_of_other_pairs_Å": {"Rb–Cu": 3.28, "Ca–Ca": 3.56, "Rb–Rb": 3.91, "Rb–Ca": 3.92}, "lowest_mixture_of_other_formulas": [{"formula": "RbCuH2", "space_group": "Fddd", "share_of_atoms": 0.571, "formation_energy_eV_per_atom": -0.194, "structure_is_by_analogy": true}, {"formula": "CaH2", "space_group": "Pnma", "share_of_atoms": 0.429, "formation_energy_eV_per_atom": -0.673, "structure_is_from": "the Materials Project"}], "energy_above_that_mixture_meV_per_atom": -23}, "structure": {"cell": {"a": 5.227, "b": 5.381, "c": 7.696, "beta": 99.03}, "sites": [["Rb", "2e", 0.245, 0.25, 0.4032], ["Ca", "2e", 0.7172, 0.25, 0.9807], ["Cu", "2e", 0.1906, 0.25, 0.8222], ["H", "2e", 0.1881, 0.25, 0.0323], ["H", "2e", 0.9008, 0.25, 0.7156], ["H", "4f", 0.3681, 0.0136, 0.7874]], "relaxed_in": "r²SCAN", "before_relaxation": {"source": "a guess, made by putting other elements into another crystal's structure, and relaxing or resizing it with learned potentials", "space_group": "P2_1/m", "cell": {"a": 5.259, "b": 5.379, "c": 7.728, "beta": 97.04}, "sites": [["Rb", "2e", 0.241, 0.25, 0.399], ["Ca", "2e", 0.7195, 0.25, 0.9813], ["Cu", "2e", 0.2034, 0.25, 0.8217], ["H", "2e", 0.1879, 0.25, 0.0301], ["H", "2e", 0.9202, 0.25, 0.714], ["H", "4f", 0.3794, 0.0129, 0.7828]]}}, "notes_on_the_results": {"notes": ["Through its 9 H, Ca shares faces with 2 Ca and 1 Cu, edges with 2 Ca and 3 Cu, and corners with 4 Ca. Through its 4 H, Cu shares a face with 1 Ca, and edges with 3 Ca. That count leaves out Rb.", "No moments survive from a start with parallel spins.", "The band gap is indirect, from a point near k = (0.5, 0.13, 0) to a point near k = (0.33, 0.34, −0.02). The least direct gap lies at a point near k = (0.34, 0.31, −0.02). Here k is in the reciprocal axes of the conventional cell."]}, "run_times": {"relaxation_and_ground_state": ["The learned potential PET-MAD, first guess at the structure, which DFT may not use (14 atoms): 11 s on 4 vCPUs (Intel Xeon).", "r²SCAN single point (14 atoms, 48 k-points, spin-polarised): 12 s on 4 vCPUs (AMD EPYC).", "r²SCAN single point (14 atoms, 200 k-points): 8 s on 16 vCPUs (AMD EPYC).", "r²SCAN relaxation (14 atoms, 48 k-points, 5 steps): 9 s on 16 vCPUs (AMD EPYC).", "r²SCAN single point with band energies (14 atoms, 48 k-points, bands at 102 k-points): 8 s on 16 vCPUs (AMD EPYC).", "r²SCAN single point with band energies, 2 runs (14 atoms, 48 k-points): 10 s (bands at 30 k-points) and 12 s (bands at 25 k-points) on 4 vCPUs (AMD EPYC).", "Together these used 9.7 vCPU-minutes."]}}